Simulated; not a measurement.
{"formula": "NaBS2O8", "space_group": "P2/c", "property": "point defect", "of": {"defect": "Mg on Na's site"}, "method": {"name": "r²SCAN supercell at one k-point, searched from several starting structures in PBEsol, corrected for its size, and set against HSE06's band edges", "program": "VASP 6.6.1, with our DFT code for the band edges and the permittivity, and pydefect 0.10.1 for the correction"}, "notes": ["Charges from +1 to −3 were calculated, in a supercell of 96 atoms whose images lie 11.0 Å apart. There, at one mean-value k-point, away from Γ, VASP relaxed 20 defect structures with PBEsol, and then, with r²SCAN, the best at each charge that the defect held. A relaxation stops, often at its first step in the second functional, once it is predicted to gain under 4 meV more in the first or 8 meV in the second, and that gain is counted. One that runs out of steps may have up to 50 meV left. The size correction (after Kumagai and Oba) uses a static permittivity of 3.4 to 5.9 by axis.", "This Mg has its usual valence at a charge of +1, so at −1 the last electrons may be trapped on the host's atoms beside it, or lie in its own 3s shell. Only the nearest neighbours are listed, so longer bonds may be left out.", "The remaining notes are on the crystal's structure and ground state.", "The gap in r²SCAN is typically 20 to 30% too narrow, by our tests."], "caution": "Some of these results are doubtful; see the notes after them.", "structure": {"cell": {"a": 5.513, "b": 7.535, "c": 7.77, "beta": 108.78}, "sites": [["Na", "2e", 0, 0.066, 0.25], ["B", "2f", 0.5, 0.5457, 0.25], ["S", "4g", 0.3685, 0.2746, 0.0051], ["O", "4g", 0.1628, 0.1535, 0.9927], ["O", "4g", 0.3224, 0.4422, 0.1038], ["O", "4g", 0.3257, 0.3406, 0.8111], ["O", "4g", 0.3747, 0.2121, 0.4131]], "relaxed_in": "r²SCAN", "starting_structure": "a calculated one from the Materials Project"}, "values": {"stable_charges": null, "transition_levels": null, "formation_energy_with_fermi_level_at_valence_band_top_eV": null, "formation_energy_with_fermi_level_in_mid_gap_eV": null}, "ground_state": {"method": "r²SCAN", "program": "our DFT code", "energy_above_hull_meV_per_atom": 0, "magnetic_order": "none"}, "notes_on_the_results": {"notes": ["The band edges are HSE06's, by our DFT code, 8.2 eV apart. Aligned by the mean electrostatic potential, HSE06's valence-band top lies 0.87 eV below r²SCAN's, and its conduction-band bottom 0.36 eV above r²SCAN's, whose gap is 7.01 eV with the supercell's settings. Unless it is said below, a deep level stays put while those edges move, so its depth changes by that edge's shift.", "The defect's levels aren't settled, since at a charge of −1, −2 and −3 the whole cell rearranged.", "The study goes on without counting those runs of the defect, so none of the numbers below is settled. That leaves no calculated state at a charge of −2 and −3, though one there may be stable. It may lie far lower, so any formation energy below may be far too high, and any charge beyond those that were calculated is a guess. As the Fermi level rises through the gap, the defect's charge goes from +1 to −1. (+1/−1) lies 5.04 eV above the valence-band top and 3.20 eV below the conduction-band bottom. It takes more than one electron at once (negative U), and there the charge 0 lies 0.65 eV higher.", "At a charge of +1, it has 6 O at 2.19 to 2.23 Å, where Na had 6 O at 2.32 to 2.53 Å. At a charge of −1, it has 5 O at 1.95 to 2.34 Å, where Na had 6 O at 2.32 to 2.53 Å (of which 1 O is now 3.17 Å away), and lies 0.4 Å off the site, and 4 O atoms have moved 0.9 to 1.0 Å off their sites.", "Formation energy, not settled: 2.41 eV with the Fermi level in mid-gap (−1.71 eV at the valence-band top and 0.13 eV at the conduction-band bottom), under the conditions of growth that favour the defect most, with chemical potentials, counted from the elements at 0 K, of −6.31 eV for Mg and −4.02 eV for Na, in equilibrium with elemental S, solid B₂O₃ from the Materials Project, solid Mg₄B₂S₆O₂₅ from OQMD and solid MgB₂S₄O₁₆ from OQMD. Where the energy is below zero, the defect would form until it had moved the Fermi level.", "At a charge of −1, −2 and −3 at least one starting structure didn't settle, or rearranged the whole cell, and is left out.", "These further numbers aren't settled. States at a charge of −1, −2 and −3 aren't counted, since the whole cell rearranged. If they are counted, then by r²SCAN's own states, at +1, 0, −1, −2 and −3, (+1/−1) lies 3.36 eV below the conduction-band bottom, (−1/−3) lies 2.99 eV below the conduction-band bottom and the uncounted state at a charge of −2 misses being stable by 1.42 eV."], "on_the_method": {"known_error": "Twenty donors' levels were 0.15 eV from measured ones on average, but the seven deeper than 0.1 eV were 0.4 off and the worst 1.4; formation energies were 0.5 eV off for Schottky and Frenkel pairs, nearly all in halides, and a like calculation of neutral oxygen vacancies was 0.8 eV off."}}, "run_times": {"this_property": ["Our DFT code, r²SCAN single point (24 atoms, 36 k-points): 21 s on 4 vCPUs (Intel Xeon).", "Our DFT code, HSE06 single point (24 atoms, 20 k-points): 26 s on 16 vCPUs (AMD EPYC).", "Our DFT code, r²SCAN single point with band energies (24 atoms, 72 k-points, bands at 4 k-points): 4 s on 16 vCPUs (AMD EPYC).", "Our DFT code, r²SCAN DFPT Γ-point phonons, permittivity and Born charges with their ground state (24 atoms, 36 k-points, further k-points of its own for the field's response): 44 s on 16 vCPUs (AMD EPYC).", "pydefect, finite-size charge corrections, 26 runs: 2 to 4 s each on 4 vCPUs, summing to 63 s.", "Its runs, timed or not, include those on the perfect crystal, and any on an element, but not those behind its hull of competing phases."]}}